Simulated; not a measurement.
{"formula": "TlNbWO6", "space_group": "Imma", "property": "band gap", "method": {"name": "HSE06, without phonons or spin–orbit coupling, but for the values that name the coupling", "program": "dft"}, "notes": ["HSE06's band edges were sought on its k-mesh, at points where the ground state's bands lie at or near their edges, and where its own levels pointed to a narrower gap. So a place that symmetry doesn't fix is usually taken from those bands, and is only rough.", "The change that spin–orbit coupling makes to the gap is from HSE06 made self-consistent with it.", "Coordinates of k are in the reciprocal axes of the conventional cell."], "values": {"band_gap_eV": 4.16, "gap_type": "indirect", "valence_top_at": "near k = (0, 0.69, 0)", "conduction_bottom_at": "Γ", "least_direct_gap_eV": 4.3, "least_direct_gap_at": "near k = (0.72, 0, 0)", "band_gap_with_spin_orbit_eV": 4.04, "least_direct_gap_with_spin_orbit_eV": 4.25}, "structure": {"cell": {"a": 7.285, "b": 7.351, "c": 10.394}, "sites": [["Tl", "4e", 0, 0.25, 0.6651], ["Nb", "4a", 0, 0, 0], ["W", "4c", 0.25, 0.25, 0.25], ["O", "4e", 0, 0.25, 0.3071], ["O", "4e", 0, 0.25, 0.9333], ["O", "16j", 0.1892, 0.067, 0.1282]], "relaxed_in": "r²SCAN", "starting_structure": "a calculated one from the Alexandria database"}, "ground_state": {"method": "r²SCAN", "program": "dft", "energy_above_hull_meV_per_atom": 24, "band_gap_eV": 3.22, "band_gap_with_spin_orbit_eV": 3.1, "magnetic_order": "none"}, "notes_on_the_results": {"notes": ["The remaining notes are on the crystal's structure and ground state.", "The crystal lies 24 meV per atom above another structure of this formula, one from our own calculations in space group Ima2."], "on_the_method": {"known_error": "In our tests on 35 oxides of early transition metals to which it gave over 4 eV, HSE06's gap was always wider than the measured one, mostly an edge of absorption, by 1.0 eV on average."}}, "run_times": {"this_property": ["HSE06 single point with band energies, 2 runs (18 atoms): 9 s (16 k-points, bands at 2 k-points) and 37 s (3×3×3 k-mesh, bands at 11 k-points) on 16 vCPUs (Intel Xeon).", "HSE06+SOC single point with band energies (18 atoms, 16 k-points, bands at 2 k-points): 87 s on 16 vCPUs (Intel Xeon).", "Together these used 35 vCPU-minutes."]}}